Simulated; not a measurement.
{"formula": "Ra3OsO7", "space_group": "P4/mbm", "property": "refractive index and optical absorption", "method": {"name": "r²SCAN by independent particles, moved to HSE06's gap, without excitons, local fields, phonons or spin–orbit coupling", "program": "dft"}, "notes": ["The onsets share the error of HSE06's gap. In our tests on 13 compounds of Ru, Rh or Os without moments, to which it gave under 2.3 eV, HSE06's gap was always wider than the measured one, by 0.35 eV on average.", "The remaining notes are on the crystal's structure and ground state.", "Nearly all the compounds of Ra from which the hull is built are copies of like elements' compounds, so a missing competing phase is likelier than usual.", "The ground state's two gaps alone don't show whether spin–orbit coupling has inverted the bands.", "With spin–orbit coupling a gap in r²SCAN is usually too narrow, unless the bands are inverted, so it needn't be nearer the real one than the gap without."], "caution": "Some of these results are doubtful; see the notes after them.", "structure": {"cell": {"a": 7.988, "c": 5.851}, "sites": [["Ra", "2a", 0, 0, 0], ["Ra", "4h", 0.1851, 0.6851, 0.5], ["Os", "2d", 0, 0.5, 0], ["O", "2b", 0, 0, 0.5], ["O", "4g", 0.1637, 0.6637, 0], ["O", "8k", 0.3855, 0.8855, 0.226]], "relaxed_in": "r²SCAN", "starting_structure": "a guess, made by putting other elements into another crystal's structure, with its cell estimated from like compounds, by learned potentials and a fit to DFT's volumes"}, "values": {"refractive_index_at_long_wavelengths": 2.59, "electronic_permittivity": 6.71, "refractive_index_at_589_nm": 2.64, "refractive_index_at_589_nm_by_polarisation": {"across c": 2.61, "along c": 2.71}, "birefringence_at_long_wavelengths": 0.034, "birefringence_at_589_nm": 0.098, "abbe_number": null, "onset_of_direct_absorption_at_1_per_μm_eV": 1.1, "onset_above_band_gap_eV": 0.14, "onset_of_direct_absorption_at_10_per_μm_eV": 1.36, "direct_absorption_at_589_nm_per_μm": 10, "efficiency_of_an_ideal_solar_cell_0.5_μm_thick_by_direct_absorption_percent": 25.8}, "ground_state": {"method": "r²SCAN", "program": "dft", "energy_above_hull_meV_per_atom": 9, "magnetic_order": "none"}, "notes_on_the_results": {"notes": ["The shift to HSE06's gap, of 0.63 eV, is probably set by d or f levels. It would then be false for the other transitions, and this spectrum far from the real one.", "Every transition is moved up by 0.63 eV, which makes the least direct gap 1.01 eV, as in HSE06. The band gap in HSE06 is 0.95 eV, and without phonons nothing is absorbed between the two.", "The transition across r²SCAN's least direct gap, at Z, is forbidden or nearly so: its Kane energy 2|p|²/m is under 0.01 eV. The first transition at that point whose mean Kane energy is 1 eV or more lies 2.06 eV higher.", "Some polarisation reaches 1 per μm at 1.09 eV, and at 1.19 eV all of them do, a spread of 0.10 eV. By axis, it is first reached at 1.09 eV across c and 1.19 eV along c. In between, the strongest absorption falls back to 1.6 per μm, at 1.18 eV.", "Up to 8 eV, the mean ε₂, smoothed by 0.1 eV, has 5 peaks, of which the lowest in energy and the most prominent are 3.7 at 1.4 eV, 7.0 at 3.2 eV, 9.2 at 3.9 eV and 2.8 at 4.9 eV.", "Light of 589 nm lies above the direct gap, so the index there is the real part of a complex one, which we haven't tested and which can change fast with the wavelength. The mean index rises by 0.1069 from 656 to 486 nm, for an Abbe number of 15.4, which doesn't count, since the crystal absorbs at or near those wavelengths.", "Sunlight (AM1.5G) offers 50.8 mA/cm² above the band gap of 0.95 eV, of which a film 500 nm thick on a mirror, with no reflection at its front, absorbs 42.3 by direct transitions. With only the radiative loss of a perfect absorber with that gap, a film's efficiency would be 25.8%. That is as uncertain as the absorption near the edge.", "The shift exceeds the gap that it corrects, so the strength of the absorption near the edge is uncertain. If p, d or f levels of Os form a band edge, spin–orbit coupling mixes them, which can brighten a weak or forbidden transition, though not one that parity forbids, and can shrink the spread between polarisations.", "The remaining notes are on the crystal's structure and ground state.", "In r²SCAN, a gap as narrow as this crystal's is often half the real one, or less."], "on_the_method": {"known_error": "In our test on pyrite, in which so large a shift was set by d levels, this method put the edge of absorption over 1 eV too high."}}, "run_times": {"this_property": ["HSE06 single point with band energies (22 atoms, 16 k-points, bands at 1 k-point): 32 s on 32 vCPUs (Intel Xeon).", "HSE06 single point (22 atoms, 16 k-points): 16 s on 16 vCPUs (Intel Xeon).", "r²SCAN single point with independent-particle optics, 2 runs (22 atoms, 96 k-points): 90 s (1 k-point for the optics, 67 empty bands) and 27 min (116 empty bands, k·p interpolation between the k-points) on 4 vCPUs (Intel Xeon).", "Together these used 2.3 vCPU-hours."]}}